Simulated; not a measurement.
{"series": "the step H in the O vacancy → the vacancy + H on a nearby anion, in a cell of charge +1, at the O vacancy of amorphous Al₂O₃ in a stack of amorphous Al₂O₃ on bixbyite In₂O₃(001), by its depth at interface 1, bixbyite In₂O₃(001) under amorphous Al₂O₃", "what_changes": "its depth, and with it the local bonds and strain, which differ from site to site", "about": "These values are gathered from the members' own records, and the series may have further members that aren't given here. A pair of members is compared in the methods that have both. The methods disagree on it if two put it in opposite orders, each by more than any stated margin, and it's otherwise too close to tell if one is within that margin. Signs are counted likewise. A percentage is null where the mean size is within the margin. Agreement between methods doesn't show that they're right.", "quantities": [{"quantity": "the barrier from the start, in eV", "methods_and_checks": ["Plane-wave PAW DFT, with waves that fade out about a cutoff of 510 eV and end at 561, the one k-point (¼, ¼, ¼) and 0.01 eV of Gaussian smearing. A learned potential proposed each route, and r²SCAN and HSE06 each relaxed its ends and its elastic band, unless a member's note says otherwise. The other hybrids are single points on HSE06's path, and the other functionals on r²SCAN's. Each member has its own lowest route, so the partner atoms can differ, as well as what the series changes. A route has a start and an end. Each is this route's own local minimum, with the reactants or the products side by side, and their lowest form can lie well under it. Against 10 measured activation energies of H₂'s reaction with dangling bonds and of the H's loss, with zero-point terms, HSE06 was 0.35 eV off on average (16% of their size). That missed our marks, but beat predicting no change between like cases. The others' mean misses were: HISS 0.36 eV (17%), r²SCAN 0.39 eV (18%). At the Si and Ge of a channel, its barriers counted from H₂ in the gas were on average 0.33 eV too low (21%), and its energies to free an H atom 0.48 eV too high (18%). Some of the measured barriers count from H₂ dissolved in the oxide, which could move that first error by 0.1 eV (6%) either way. Those are all in Si, SiGe, SiC or SiO₂, and no other material's, passivant's or step's energy was checked. On amorphous Al₂O₃ on bixbyite In₂O₃(001): The disorder of so small a cell leaves a built-in field of about 0.5 V/nm in the film, in HSE06, which shifts its levels with depth."], "members": [{"member": "at a depth of 0.1 Å (O118, which was bonded to two Al and two In)", "HSE06": 0.96, "HISS": 1.15, "r²SCAN": 0.96}, {"member": "at a depth of 1.2 Å (O193, which was bonded to two Al and one In)", "note": "In HSE06 and r²SCAN an atom over 5 Å away moves by over 0.4 Å between the ends, so the energies may include a change in the stack itself. The two paths differ in whether In48–O206, O114–Al143, In3–O212 and Al133–O230 change, so some of the functionals' spread may come from that.", "HSE06": 1.46, "HISS": 1.5, "r²SCAN": 1.6}, {"member": "at a depth of 1.9 Å (O203, which was bonded to three Al)", "HSE06": 2.2, "HISS": 2.36, "r²SCAN": 2.25}, {"member": "at a depth of 5.2 Å (O181, which was bonded to three Al)", "note": "In HSE06 and r²SCAN an atom over 5 Å away moves by over 0.4 Å between the ends, so the energies may include a change in the stack itself. In r²SCAN another route's end, with the products placed otherwise, lies 0.08 eV under this one's, so the barrier from there is that much higher. The two paths differ in whether Al133–O196 changes, so some of the functionals' spread may come from that.", "HSE06": 2.43, "HISS": 2.6, "r²SCAN": 2.56}], "agreement": {"margin": 0.05, "all methods": {"on_each_member's_sign": {"agree": 4, "disagree": 0}, "on_each_pair's_order": {"agree": 6, "disagree": 0}}, "HISS against HSE06": {"on_each_member's_sign": {"agree": 4, "disagree": 0}, "on_each_pair's_order": {"agree": 6, "disagree": 0}, "mean_difference": 0.14, "mean_absolute_difference_as_percent_of_the_mean_size": 7.9, "mean_absolute_difference_in_changes_between_members_as_percent_of_their_mean_size": 8.9}, "r²SCAN against HSE06": {"on_each_member's_sign": {"agree": 4, "disagree": 0}, "on_each_pair's_order": {"agree": 6, "disagree": 0}, "mean_difference": 0.08, "mean_absolute_difference_as_percent_of_the_mean_size": 4.5, "mean_absolute_difference_in_changes_between_members_as_percent_of_their_mean_size": 9.7}}}, {"quantity": "the reverse barrier, in eV", "methods_and_checks": ["Plane-wave PAW DFT, with waves that fade out about a cutoff of 510 eV and end at 561, the one k-point (¼, ¼, ¼) and 0.01 eV of Gaussian smearing. A learned potential proposed each route, and r²SCAN and HSE06 each relaxed its ends and its elastic band, unless a member's note says otherwise. The other hybrids are single points on HSE06's path, and the other functionals on r²SCAN's. Each member has its own lowest route, so the partner atoms can differ, as well as what the series changes. A route has a start and an end. Each is this route's own local minimum, with the reactants or the products side by side, and their lowest form can lie well under it. Against 10 measured activation energies of H₂'s reaction with dangling bonds and of the H's loss, with zero-point terms, HSE06 was 0.35 eV off on average (16% of their size). That missed our marks, but beat predicting no change between like cases. The others' mean misses were: HISS 0.36 eV (17%), r²SCAN 0.39 eV (18%). At the Si and Ge of a channel, its barriers counted from H₂ in the gas were on average 0.33 eV too low (21%), and its energies to free an H atom 0.48 eV too high (18%). Some of the measured barriers count from H₂ dissolved in the oxide, which could move that first error by 0.1 eV (6%) either way. Those are all in Si, SiGe, SiC or SiO₂, and no other material's, passivant's or step's energy was checked. On amorphous Al₂O₃ on bixbyite In₂O₃(001): The disorder of so small a cell leaves a built-in field of about 0.5 V/nm in the film, in HSE06, which shifts its levels with depth."], "members": [{"member": "at a depth of 0.1 Å (O118, which was bonded to two Al and two In)", "HSE06": 1.32, "HISS": 1.41, "r²SCAN": 1.15}, {"member": "at a depth of 1.2 Å (O193, which was bonded to two Al and one In)", "note": "In HSE06 and r²SCAN an atom over 5 Å away moves by over 0.4 Å between the ends, so the energies may include a change in the stack itself. The two paths differ in whether In48–O206, O114–Al143, In3–O212 and Al133–O230 change, so some of the functionals' spread may come from that.", "HSE06": 0.54, "HISS": 0.52, "r²SCAN": 0.48}, {"member": "at a depth of 1.9 Å (O203, which was bonded to three Al)", "HSE06": 0.32, "HISS": 0.38, "r²SCAN": 0.2}, {"member": "at a depth of 5.2 Å (O181, which was bonded to three Al)", "note": "In HSE06 and r²SCAN an atom over 5 Å away moves by over 0.4 Å between the ends, so the energies may include a change in the stack itself. In r²SCAN another route's end, with the products placed otherwise, lies 0.08 eV under this one's, so the barrier from there is that much higher. The two paths differ in whether Al133–O196 changes, so some of the functionals' spread may come from that.", "HSE06": 0.23, "HISS": 0.19, "r²SCAN": 0.14}], "agreement": {"margin": 0.05, "all methods": {"on_each_member's_sign": {"agree": 4, "disagree": 0}, "on_each_pair's_order": {"agree": 6, "disagree": 0}}, "HISS against HSE06": {"on_each_member's_sign": {"agree": 4, "disagree": 0}, "on_each_pair's_order": {"agree": 6, "disagree": 0}, "mean_difference": 0.0225, "mean_absolute_difference_as_percent_of_the_mean_size": 8.7, "mean_absolute_difference_in_changes_between_members_as_percent_of_their_mean_size": 13.5}, "r²SCAN against HSE06": {"on_each_member's_sign": {"agree": 4, "disagree": 0}, "on_each_pair's_order": {"agree": 6, "disagree": 0}, "mean_difference": -0.11, "mean_absolute_difference_as_percent_of_the_mean_size": 18.3, "mean_absolute_difference_in_changes_between_members_as_percent_of_their_mean_size": 10.3}}}, {"quantity": "the reaction energy, in eV", "methods_and_checks": ["Plane-wave PAW DFT, with waves that fade out about a cutoff of 510 eV and end at 561, the one k-point (¼, ¼, ¼) and 0.01 eV of Gaussian smearing. A learned potential proposed each route, and r²SCAN and HSE06 each relaxed its ends and its elastic band, unless a member's note says otherwise. The other hybrids are single points on HSE06's path, and the other functionals on r²SCAN's. Each member has its own lowest route, so the partner atoms can differ, as well as what the series changes. A route has a start and an end. Each is this route's own local minimum, with the reactants or the products side by side, and their lowest form can lie well under it. Against 10 measured activation energies of H₂'s reaction with dangling bonds and of the H's loss, with zero-point terms, HSE06 was 0.35 eV off on average (16% of their size). That missed our marks, but beat predicting no change between like cases. The others' mean misses were: HISS 0.36 eV (17%), r²SCAN 0.39 eV (18%). At the Si and Ge of a channel, its barriers counted from H₂ in the gas were on average 0.33 eV too low (21%), and its energies to free an H atom 0.48 eV too high (18%). Some of the measured barriers count from H₂ dissolved in the oxide, which could move that first error by 0.1 eV (6%) either way. Those are all in Si, SiGe, SiC or SiO₂, and no other material's, passivant's or step's energy was checked. On amorphous Al₂O₃ on bixbyite In₂O₃(001): The disorder of so small a cell leaves a built-in field of about 0.5 V/nm in the film, in HSE06, which shifts its levels with depth."], "members": [{"member": "at a depth of 0.1 Å (O118, which was bonded to two Al and two In)", "HSE06": -0.36, "HISS": -0.27, "r²SCAN": -0.19}, {"member": "at a depth of 1.2 Å (O193, which was bonded to two Al and one In)", "note": "In HSE06 and r²SCAN an atom over 5 Å away moves by over 0.4 Å between the ends, so the energies may include a change in the stack itself. The two paths differ in whether In48–O206, O114–Al143, In3–O212 and Al133–O230 change, so some of the functionals' spread may come from that.", "HSE06": 0.92, "HISS": 0.98, "r²SCAN": 1.12}, {"member": "at a depth of 1.9 Å (O203, which was bonded to three Al)", "HSE06": 1.88, "HISS": 1.99, "r²SCAN": 2.06}, {"member": "at a depth of 5.2 Å (O181, which was bonded to three Al)", "note": "In HSE06 and r²SCAN an atom over 5 Å away moves by over 0.4 Å between the ends, so the energies may include a change in the stack itself. In r²SCAN another route's end, with the products placed otherwise, lies 0.08 eV under this one's, so the barrier from there is that much higher. The two paths differ in whether Al133–O196 changes, so some of the functionals' spread may come from that.", "HSE06": 2.2, "HISS": 2.41, "r²SCAN": 2.42}], "agreement": {"margin": 0.05, "all methods": {"on_each_member's_sign": {"agree": 4, "disagree": 0}, "on_each_pair's_order": {"agree": 6, "disagree": 0}}, "HISS against HSE06": {"on_each_member's_sign": {"agree": 4, "disagree": 0}, "on_each_pair's_order": {"agree": 6, "disagree": 0}, "mean_difference": 0.117, "mean_absolute_difference_as_percent_of_the_mean_size": 8.8, "mean_absolute_difference_in_changes_between_members_as_percent_of_their_mean_size": 5.4}, "r²SCAN against HSE06": {"on_each_member's_sign": {"agree": 4, "disagree": 0}, "on_each_pair's_order": {"agree": 6, "disagree": 0}, "mean_difference": 0.193, "mean_absolute_difference_as_percent_of_the_mean_size": 14.4, "mean_absolute_difference_in_changes_between_members_as_percent_of_their_mean_size": 2.0}}}]}